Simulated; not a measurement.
{"material": "amorphous C₈₈H₁₂ at 3.036 g/cm³", "nominal_atomic_percent": {"C": 88.0, "H": 12.0}, "how_its_cells_were_made": "Learned potentials (NEPs) cooled 6 melts of about 108 atoms (starting temperature 4000 K) at 8.8 K/ps, at the stated density. Of several coolings of each, the amorphous one of lowest energy was annealed by the learned potential PET-MAD. The amorphous ones were 3 from NEP89. VASP, in r²SCAN+rVV10 without spin, then relaxed each glass's atoms at 0 K. Springs hindered gas molecules from forming while it was hot. The density is an input. So fast a quench leaves far more dangling bonds than a real film has, and the composition may really crystallise or unmix.", "cells": 3, "density": {"method": "It's an input.", "g_per_cm3": 3.04}, "pressure": {"method": "The static pressure at that density, in r²SCAN+rVV10 by our DFT code.", "known_error": "It was within 1.5 GPa of VASP's in 19 films. It depends on the quench, and isn't a prediction of a deposited film's stress.", "caution": "Some of these results are doubtful; see the notes after them.", "gpa": 12.0, "notes_on_the_results": {"caution": ["At this density the quenched network is strongly compressed, so the values below aren't those of a film that is free of stress."]}}, "thermal_conductivity": {"method": "Calculated by the harmonic theory of Allen and Feldman, in r²SCAN+rVV10 without spin, by our plane-wave PAW DFT code. That relaxed each cell's atoms again at its volume, to 0.003 eV/Å, and found its force constants by perturbation theory, at 500 eV and the k-point (¼, ¼, ¼). They were interpolated to 4×4×4 wavevectors, with the long-ranged forces of the Born charges. Those forces are left out in cells 2 and 3, where the filled and empty levels at that k-point, which may be a defect's, lie within 0.5 eV, and the levels there are smeared by 0.05 eV. A mode's diffusivity sums its couplings to the others by the heat flux, and we gave that sum's delta function a Gaussian's standard deviation of 3 to 3.2 meV, which is four spacings of the lower half of the modes. The modes have Bose–Einstein statistics, and the structure is frozen at every temperature. Anharmonicity, the long free paths of sound waves, any electrons' heat and a film's interfaces are left out.", "known_error": "It failed its check, and can read far too low. For 17 films of silicon nitride, silicon and carbon at room temperature, it gave a median 0.7 of the measured value, and 0.4 to 1.0 for eight in ten. It told them apart no better than one constant does. Hydrogenated silicon came out at a third of the measured value, and a bulk diamond-like carbon at under a tenth. Three carbon films read 0.8 to 1.5 at room temperature, and 0.4 to 0.9 at 100 K.", "numerical_tests": "In tests on ten networks' cells, more k-points moved the value at 300 K by 1% or less, and the Born charges' forces by up to 3%. Twice the atoms raised silicon's by 11%. VASP's force constants, with our own sum, agreed within about 1% in one cell.", "cautions": ["Some of these results are doubtful; see the notes after them."], "at_300_k_w_per_m_k": 2.32, "its_standard_error_over_the_cells": 0.03, "by_cell_at_300_k_w_per_m_k": {"1": 2.25, "2": 2.36, "3": 2.35}, "thermal_diffusivity_at_300_k_mm2_per_s": 1.2, "by_temperature_w_per_m_k": {"100 K": 0.458, "150 K": 0.923, "200 K": 1.42, "250 K": 1.9, "300 K": 2.32, "400 K": 2.98, "500 K": 3.43, "600 K": 3.74}, "notes_on_the_results": {"cautions": ["In every cell, halving or doubling the Gaussian changes the value at 300 K by 16 to 20%.", "In every cell, halving or doubling the Gaussian changes the value at 100 K by 50 to 58%."]}}, "minimum_thermal_conductivity": {"method": "Cahill and Pohl's formula, for comparison, with the speeds of sound from Voigt's averages of VASP's r²SCAN+rVV10 elastic constants. For those a learned potential proposed how the ions follow a strain.", "known_error": "For 17 films, the value at 300 K was a median 0.75 of the measured one, and 0.55 to 1.5 for eight in ten. It told them apart no better than one constant does.", "longitudinal_and_transverse_speeds_km_per_s": [15.9, 10.1], "at_300_k_w_per_m_k": 1.9, "at_high_temperature_w_per_m_k": 6.2}, "thermodynamics": {"method": "Our harmonic sums over the same r²SCAN+rVV10 modes of our DFT code, at constant volume.", "known_error": "They weren't checked against measurements. They leave out anharmonicity, expansion, the glass transition and the configurational entropy.", "heat_capacity_j_per_g_k": {"100 K": 0.046, "150 K": 0.144, "200 K": 0.287, "250 K": 0.457, "300 K": 0.635, "400 K": 0.972, "500 K": 1.25, "600 K": 1.46}, "vibrational_entropy_at_300_k_j_per_k_and_mole_of_atoms": 3.12, "zero_point_energy_mev_per_atom": 194.0}, "vibrations": {"method": "Our sums over the same harmonic r²SCAN+rVV10 modes and Allen–Feldman diffusivities of our DFT code, with the cells pooled. A participation ratio is 1 where all atoms share a mode's energy equally.", "known_error": "They weren't checked against measurements. In four cells of various glasses, VASP's wavenumbers agreed within about 5 cm⁻¹ (root mean square). So small a cell describes the lowest band poorly, and overstates a localised mode's participation ratio.", "columns": ["per cent of the modes", "their mean diffusivity in mm²/s", "per cent of the conductivity at 300 K", "their mean participation ratio at Γ", "per cent of the infrared intensity at Γ, by the Born charges of cell 1"], "by_wavenumber_per_cm": {"0 to 200": [0.5, 8.142, 10.9, null, 0.0], "200 to 400": [4.7, 2.438, 29.1, 0.44, 2.0], "400 to 600": [12.2, 1.151, 26.8, 0.45, 8.0], "600 to 800": [16.2, 0.932, 19.5, 0.51, 13.5], "800 to 1000": [15.3, 0.778, 9.5, 0.46, 9.6], "1000 to 1200": [19.5, 0.371, 3.3, 0.42, 16.4], "1200 to 1400": [19.6, 0.147, 0.7, 0.3, 18.1], "1400 to 1600": [6.0, 0.025, 0.0, 0.07, 10.1], "1600 to 1800": [1.9, 0.004, 0.0, 0.02, 11.4], "1800 to 2000": [0.3, 0.0, 0.0, 0.02, 0.0], "2600 to 2800": [0.1, 0.0, 0.0, 0.01, 0.0], "2800 to 3000": [0.1, 0.0, 0.0, 0.01, 2.4], "3000 to 3200": [3.0, 0.001, 0.0, 0.01, 6.4], "3200 to 3400": [0.7, 0.0, 0.0, 0.01, 2.1]}}, "notes_on_the_results": {"remarks": ["3 of the 6 melts ended with crystallites or stacked layers, and are left out."]}, "run_times": ["r²SCAN+rVV10 relaxation, perturbation theory with a field and Allen–Feldman sums in our DFT code (106 atoms): 355 s on 16 vCPUs (AMD EPYC).", "r²SCAN+rVV10 relaxation, perturbation theory and Allen–Feldman sums in our DFT code, 2 runs (106 to 112 atoms): 263 to 364 s each on 16 vCPUs (AMD EPYC)."]}